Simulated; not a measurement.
{"series": "added Br, on bare W(110)", "what_changes": "the coverage", "about": "These values are gathered from the members' own records, and the series may have further members that aren't given here. A pair of members is compared in the methods that have both. The methods disagree on it if two put it in opposite orders, each by more than any stated margin, and it's otherwise too close to tell if one is within that margin. Signs are counted likewise. A percentage is null where the mean size is within the margin. Agreement between methods doesn't show that they're right.", "quantities": [{"quantity": "the mean energy of 1/2 Br₂(g) → Br(surface), in eV", "methods_and_checks": ["r²SCAN+rVV10, on the lowest structures that a search on learned potentials and DFT's relaxations found. A mean or a change counts from the starting surface. RPBE and rev-vdW-DF2 are single points on the r²SCAN+rVV10 structures and lattice, and of those only rev-vdW-DF2 has dispersion. The cell keeps the untreated lattice, so a modified layer can be strained. Energies have no zero-point, thermal or spin–orbit terms, and none is a barrier. Against measurements, r²SCAN+rVV10 overbound atoms on metals by a mean 12% of their bonds (28% for halogens), where RPBE erred by 5%, and its shifts of levels were off by 38%. Both missed our marks."], "members": [{"member": "1.2 per nm², or 1/12 for each (1×1) cell of the unreconstructed face", "note": "The added atoms lie on the surface, and break none of its back bonds.", "r²SCAN+rVV10": -2.9, "RPBE": -2.15, "rev-vdW-DF2": -2.63}, {"member": "3.5 per nm², or 1/4 for each (1×1) cell of the unreconstructed face", "note": "The added atoms lie on the surface, and break none of its back bonds.", "r²SCAN+rVV10": -2.89, "RPBE": -2.13, "rev-vdW-DF2": -2.64}, {"member": "4.7 per nm², or 1/3 for each (1×1) cell of the unreconstructed face", "note": "The added atoms lie on the surface, and break none of its back bonds.", "r²SCAN+rVV10": -2.88, "RPBE": -2.12, "rev-vdW-DF2": -2.63}, {"member": "7.1 per nm², or 1/2 for each (1×1) cell of the unreconstructed face", "note": "The added atoms lie on the surface, and break none of its back bonds.", "r²SCAN+rVV10": -2.69, "RPBE": -1.89, "rev-vdW-DF2": -2.45}, {"member": "10.6 per nm², or 3/4 for each (1×1) cell of the unreconstructed face", "note": "The added atoms lie on the surface, and break none of its back bonds.", "r²SCAN+rVV10": -2.16, "RPBE": -1.31, "rev-vdW-DF2": -1.95}, {"member": "14.2 per nm², or 1 for each (1×1) cell of the unreconstructed face", "note": "Back bonds broken in the cell: 6. Added atoms that lie beneath a neighbour: 1. Atoms other than H, N, O, S and halogens that lie over 1.2 Å from the starting places that they best match: 1 W (up to 7.5 Å; 1 lifted by over 1.5 Å, and at most 5.3). DFT also reached a lower structure, which doesn't count, as WBr₅ had come off it. The lowest that doesn't count lies 0.07 eV a cell below this one (under 1% of the first reaction's size). Its own record lists a doubt.", "r²SCAN+rVV10": -1.81, "RPBE": -1.21, "rev-vdW-DF2": -1.63}], "agreement": {"margin": 0.03, "all methods": {"on_each_member's_sign": {"agree": 6, "disagree": 0}, "on_each_pair's_order": {"agree": 12, "disagree": 0, "too_close_to_tell": 3}}, "RPBE against r²SCAN+rVV10": {"on_each_member's_sign": {"agree": 6, "disagree": 0}, "on_each_pair's_order": {"agree": 12, "disagree": 0, "too_close_to_tell": 3}, "mean_difference": 0.753, "mean_absolute_difference_as_percent_of_the_mean_size": 29.5, "mean_absolute_difference_in_changes_between_members_as_percent_of_their_mean_size": 17.9}, "rev-vdW-DF2 against r²SCAN+rVV10": {"on_each_member's_sign": {"agree": 6, "disagree": 0}, "on_each_pair's_order": {"agree": 12, "disagree": 0, "too_close_to_tell": 3}, "mean_difference": 0.233, "mean_absolute_difference_as_percent_of_the_mean_size": 9.1, "mean_absolute_difference_in_changes_between_members_as_percent_of_their_mean_size": 7.4}}}, {"quantity": "the change of the work function, in eV", "methods_and_checks": [{"for": ["1.2 per nm², or 1/12 for each (1×1) cell of the unreconstructed face", "3.5 per nm², or 1/4 for each (1×1) cell of the unreconstructed face", "4.7 per nm², or 1/3 for each (1×1) cell of the unreconstructed face", "7.1 per nm², or 1/2 for each (1×1) cell of the unreconstructed face", "10.6 per nm², or 3/4 for each (1×1) cell of the unreconstructed face"], "about": "r²SCAN+rVV10, on the lowest structures that a search on learned potentials and DFT's relaxations found. A mean or a change counts from the starting surface. RPBE and rev-vdW-DF2 are single points on the r²SCAN+rVV10 structures and lattice, and of those only rev-vdW-DF2 has dispersion. The cell keeps the untreated lattice, so a modified layer can be strained. Energies have no zero-point, thermal or spin–orbit terms, and none is a barrier. Against measurements, r²SCAN+rVV10 overbound atoms on metals by a mean 12% of their bonds (28% for halogens), where RPBE erred by 5%, and its shifts of levels were off by 38%. Both missed our marks."}, {"for": ["14.2 per nm², or 1 for each (1×1) cell of the unreconstructed face"], "about": "r²SCAN+rVV10, on the lowest structures that a search on learned potentials and DFT's relaxations found. A mean or a change counts from the starting surface. RPBE and rev-vdW-DF2 are single points on the r²SCAN+rVV10 structures and lattice, and of those only rev-vdW-DF2 has dispersion. The cell keeps the untreated lattice, so a modified layer can be strained. Energies have no zero-point, thermal or spin–orbit terms, and none is a barrier. Against measurements, r²SCAN+rVV10 overbound atoms on metals by a mean 12% of their bonds (28% for halogens), where RPBE erred by 5%, and its shifts of levels were off by 38%. Both missed our marks. A rebuilt layer's shift of levels depends on the structure that its search ended in, which all the methods share. In 76 such layers a second search moved it by a mean 22% (0.24 eV) in r²SCAN+rVV10, and by up to 2 eV, with a change of sign. It moved 78 plain overlayers' shifts by a mean 4%, and seven of those by 0.05 to 0.5 eV."}], "members": [{"member": "1.2 per nm², or 1/12 for each (1×1) cell of the unreconstructed face", "r²SCAN+rVV10": -0.27, "RPBE": -0.25, "rev-vdW-DF2": -0.26}, {"member": "3.5 per nm², or 1/4 for each (1×1) cell of the unreconstructed face", "r²SCAN+rVV10": -0.61, "RPBE": -0.56, "rev-vdW-DF2": -0.59}, {"member": "4.7 per nm², or 1/3 for each (1×1) cell of the unreconstructed face", "r²SCAN+rVV10": -0.63, "RPBE": -0.57, "rev-vdW-DF2": -0.62}, {"member": "7.1 per nm², or 1/2 for each (1×1) cell of the unreconstructed face", "r²SCAN+rVV10": -0.68, "RPBE": -0.64, "rev-vdW-DF2": -0.67}, {"member": "10.6 per nm², or 3/4 for each (1×1) cell of the unreconstructed face", "r²SCAN+rVV10": 0.0, "RPBE": -0.03, "rev-vdW-DF2": -0.06}, {"member": "14.2 per nm², or 1 for each (1×1) cell of the unreconstructed face", "note": "Its own record lists a doubt.", "r²SCAN+rVV10": 0.7, "RPBE": 0.61, "rev-vdW-DF2": 0.44}], "agreement": {"margin": 0.03, "all methods": {"on_each_member's_sign": {"agree": 5, "disagree": 0, "too_close_to_tell": 1}, "on_each_pair's_order": {"agree": 14, "disagree": 0, "too_close_to_tell": 1}}, "RPBE against r²SCAN+rVV10": {"on_each_member's_sign": {"agree": 5, "disagree": 0, "too_close_to_tell": 1}, "on_each_pair's_order": {"agree": 14, "disagree": 0, "too_close_to_tell": 1}, "mean_difference": 0.00833, "mean_absolute_difference_as_percent_of_the_mean_size": 10.0, "mean_absolute_difference_in_changes_between_members_as_percent_of_their_mean_size": 11.1}, "rev-vdW-DF2 against r²SCAN+rVV10": {"on_each_member's_sign": {"agree": 5, "disagree": 0, "too_close_to_tell": 1}, "on_each_pair's_order": {"agree": 14, "disagree": 0, "too_close_to_tell": 1}, "mean_difference": -0.045, "mean_absolute_difference_as_percent_of_the_mean_size": 12.8, "mean_absolute_difference_in_changes_between_members_as_percent_of_their_mean_size": 17.6}}}, {"quantity": "the energy to take off W(g), in eV", "methods_and_checks": ["r²SCAN+rVV10. Each value is one local removal from the lowest structure that a search found, with ligands from within 5 Å. What stays behind was only relaxed, so a value is an upper bound, and can jump by several eV between members with the atom that was within reach and how well its hole heals. All the methods share those structures, so their agreement doesn't make such a jump a trend in etching. None has been checked against a measurement. RPBE and rev-vdW-DF2 are single points on the r²SCAN+rVV10 structures and lattice, and of those only rev-vdW-DF2 has dispersion. The cell keeps the untreated lattice, so a modified layer can be strained. Energies have no zero-point, thermal or spin–orbit terms, and none is a barrier."], "members": [{"member": "1.2 per nm², or 1/12 for each (1×1) cell of the unreconstructed face", "note": "Bonds cut: 6 W–W and 1 W–Br.", "r²SCAN+rVV10": 9.88, "RPBE": 9.01, "rev-vdW-DF2": 10.12}, {"member": "3.5 per nm², or 1/4 for each (1×1) cell of the unreconstructed face", "note": "Bonds cut: 6 W–W and 1 W–Br.", "r²SCAN+rVV10": 9.57, "RPBE": 8.7, "rev-vdW-DF2": 9.89}, {"member": "4.7 per nm², or 1/3 for each (1×1) cell of the unreconstructed face", "note": "Bonds cut: 6 W–W and 1 W–Br.", "r²SCAN+rVV10": 9.64, "RPBE": 8.75, "rev-vdW-DF2": 9.93}, {"member": "7.1 per nm², or 1/2 for each (1×1) cell of the unreconstructed face", "note": "Bonds cut: 6 W–W and 2 W–Br.", "r²SCAN+rVV10": 9.3, "RPBE": 8.43, "rev-vdW-DF2": 9.66}], "agreement": {"margin": 0.03, "all methods": {"on_each_member's_sign": {"agree": 4, "disagree": 0}, "on_each_pair's_order": {"agree": 6, "disagree": 0}}, "RPBE against r²SCAN+rVV10": {"on_each_member's_sign": {"agree": 4, "disagree": 0}, "on_each_pair's_order": {"agree": 6, "disagree": 0}, "mean_difference": -0.875, "mean_absolute_difference_as_percent_of_the_mean_size": 9.1, "mean_absolute_difference_in_changes_between_members_as_percent_of_their_mean_size": 3.3}, "rev-vdW-DF2 against r²SCAN+rVV10": {"on_each_member's_sign": {"agree": 4, "disagree": 0}, "on_each_pair's_order": {"agree": 6, "disagree": 0}, "mean_difference": 0.302, "mean_absolute_difference_as_percent_of_the_mean_size": 3.2, "mean_absolute_difference_in_changes_between_members_as_percent_of_their_mean_size": 21.5}}}, {"quantity": "the energy to take off WBr₄(g), in eV", "methods_and_checks": ["r²SCAN+rVV10. Each value is one local removal from the lowest structure that a search found, with ligands from within 5 Å. What stays behind was only relaxed, so a value is an upper bound, and can jump by several eV between members with the atom that was within reach and how well its hole heals. All the methods share those structures, so their agreement doesn't make such a jump a trend in etching. None has been checked against a measurement. RPBE and rev-vdW-DF2 are single points on the r²SCAN+rVV10 structures and lattice, and of those only rev-vdW-DF2 has dispersion. The cell keeps the untreated lattice, so a modified layer can be strained. Energies have no zero-point, thermal or spin–orbit terms, and none is a barrier."], "members": [{"member": "4.7 per nm², or 1/3 for each (1×1) cell of the unreconstructed face", "note": "Bonds cut: 6 W–W and 11 W–Br. It had 1 of its 4 ligands, and took 3 from other atoms.", "r²SCAN+rVV10": 11.14, "RPBE": 8.11, "rev-vdW-DF2": 10.52}, {"member": "7.1 per nm², or 1/2 for each (1×1) cell of the unreconstructed face", "note": "Bonds cut: 6 W–W and 10 W–Br. It had 2 of its 4 ligands, and took 2 from other atoms.", "r²SCAN+rVV10": 9.91, "RPBE": 6.68, "rev-vdW-DF2": 9.39}, {"member": "10.6 per nm², or 3/4 for each (1×1) cell of the unreconstructed face", "note": "Bonds cut: 6 W–W and 5 W–Br. It had 1 of its 4 ligands, and took 3 from other atoms.", "r²SCAN+rVV10": 4.52, "RPBE": 1.02, "rev-vdW-DF2": 4.45}], "agreement": {"margin": 0.03, "all methods": {"on_each_member's_sign": {"agree": 3, "disagree": 0}, "on_each_pair's_order": {"agree": 3, "disagree": 0}}, "RPBE against r²SCAN+rVV10": {"on_each_member's_sign": {"agree": 3, "disagree": 0}, "on_each_pair's_order": {"agree": 3, "disagree": 0}, "mean_difference": -3.25, "mean_absolute_difference_as_percent_of_the_mean_size": 38.2, "mean_absolute_difference_in_changes_between_members_as_percent_of_their_mean_size": 7.1}, "rev-vdW-DF2 against r²SCAN+rVV10": {"on_each_member's_sign": {"agree": 3, "disagree": 0}, "on_each_pair's_order": {"agree": 3, "disagree": 0}, "mean_difference": -0.403, "mean_absolute_difference_as_percent_of_the_mean_size": 4.7, "mean_absolute_difference_in_changes_between_members_as_percent_of_their_mean_size": 8.3}}}, {"quantity": "the energy to take off WBr₅(g), in eV", "methods_and_checks": ["r²SCAN+rVV10. Each value is one local removal from the lowest structure that a search found, with ligands from within 5 Å. What stays behind was only relaxed, so a value is an upper bound, and can jump by several eV between members with the atom that was within reach and how well its hole heals. All the methods share those structures, so their agreement doesn't make such a jump a trend in etching. None has been checked against a measurement. RPBE and rev-vdW-DF2 are single points on the r²SCAN+rVV10 structures and lattice, and of those only rev-vdW-DF2 has dispersion. The cell keeps the untreated lattice, so a modified layer can be strained. Energies have no zero-point, thermal or spin–orbit terms, and none is a barrier."], "members": [{"member": "7.1 per nm², or 1/2 for each (1×1) cell of the unreconstructed face", "note": "Bonds cut: 6 W–W and 14 W–Br. It had 1 of its 5 ligands, and took 4 from other atoms. With the rest in its lowest known form it would be 11.13 eV in r²SCAN+rVV10.", "r²SCAN+rVV10": 11.72, "RPBE": 7.91, "rev-vdW-DF2": 10.79}, {"member": "10.6 per nm², or 3/4 for each (1×1) cell of the unreconstructed face", "note": "Bonds cut: 6 W–W and 9 W–Br. It had 2 of its 5 ligands, but by the net change it left 1 of those behind, and took 4 from other atoms. With the rest in its lowest known form it would be 5.56 eV in r²SCAN+rVV10.", "r²SCAN+rVV10": 5.85, "RPBE": 1.63, "rev-vdW-DF2": 5.33}, {"member": "14.2 per nm², or 1 for each (1×1) cell of the unreconstructed face", "note": "Bonds cut: 1 W–Br. It had 5 of its 5 ligands already. Its own record lists a doubt.", "r²SCAN+rVV10": 0.71, "RPBE": -0.57, "rev-vdW-DF2": 0.64}], "agreement": {"margin": 0.03, "all methods": {"on_each_member's_sign": {"agree": 2, "disagree": 1}, "on_each_pair's_order": {"agree": 3, "disagree": 0}}, "RPBE against r²SCAN+rVV10": {"on_each_member's_sign": {"agree": 2, "disagree": 1}, "on_each_pair's_order": {"agree": 3, "disagree": 0}, "mean_difference": -3.1, "mean_absolute_difference_as_percent_of_the_mean_size": 50.9, "mean_absolute_difference_in_changes_between_members_as_percent_of_their_mean_size": 26.7}, "rev-vdW-DF2 against r²SCAN+rVV10": {"on_each_member's_sign": {"agree": 3, "disagree": 0}, "on_each_pair's_order": {"agree": 3, "disagree": 0}, "mean_difference": -0.507, "mean_absolute_difference_as_percent_of_the_mean_size": 8.3, "mean_absolute_difference_in_changes_between_members_as_percent_of_their_mean_size": 7.8}}}]}